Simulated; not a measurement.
{"material": "amorphous SiO₂/largely crystalline HfO₂ with an oxide layer of 50% Dy and 50% Zr, at 3.6×10¹⁴ cations/cm²", "family": "thinner and thicker dipole layers between amorphous silica and largely crystalline hafnia", "design": {"dopant": "Dy", "codopant": "Zr", "share": 50, "cations": 4}, "added_cations_1e14_per_cm2": {"Dy": 1.81, "Zr": 1.81}, "method": "Learned potentials made this structure. NEP89 quenched the two films, and PET-MAD relaxed them, and then, with every mass set to 25 u, melted the middle of the stack at 5000 K, held it at 3200 K for 4.5 ps, cooled it to 1400 K in 9 ps and then to 100 K, and relaxed it. r²SCAN in our DFT code at 500 eV (PAW, Γ point, dipole correction) then relaxed it for up to 12 steps, towards 0.12 eV/Å. Atoms tagged 0 stayed where the potentials put them, and those tagged 2 moved as one body. The undoped stacks' and crystalline oxides' values were calculated beforehand in our DFT code, with the same PAW files. A threshold shift is the vacuum step of a blank, which is the same stack with a layer of HfO₂, less this stack's. The learned potential is poor for open 4f shells, so it melted Y in place of Dy, and only the DFT relaxation tells the two apart. There Dy is trivalent, with its 4f electrons held in the core, so their levels are left out of the gap. The blank's layer has as many cations as this one. What HSE06 adds to the blank is taken from a blank with eight. No cell was tested for whether bonds still join the silica to the hafnia.", "check_against_measurements": "At this dose the method failed its check. With La, Al and Y, mean shifts from the blank were 0.165 V off, where predicting no shift gives 0.166, though the three came out in the measured order. From the stack with no layer, which wasn't the check's zero, they were 0.05 V off. The measured values were interpolated or scaled from other doses, and the other elements and quantities are unchecked at this one. Measured with Dy alone, in other stacks: about −0.25 V from a 1 nm cap, of which an unknown share reached the interface (Van Elshocht et al., Journal of Vacuum Science and Technology B 27, 209, 2009). No measured shift was compared for Zr.", "limits": "There is no silicon channel, gate metal or fixed charge, and the layer was put at the interface by hand. The potentials have no explicit long-range electrostatics. PET-MAD's energies favour large dipoles more than r²SCAN's do, so it probably exaggerates differences between layers. The slab's free faces can set its gap. The melt's height is fixed by an assumed volume for each oxide, which the added thickness mostly repeats.", "note": "This is one small glass. Its step scatters from glass to glass by 0.6 to 1.2 V, depending on the layer, so only the mean of many is a prediction. A state's shares are as our DFT code divides it among the atoms, and another division would give other shares.", "caution": "Some of these results are doubtful; see the notes after them.", "zero_of_the_shifts": "The blank only adds HfO₂ to HfO₂, which should shift nothing, yet its vacuum step lies 0.21 ± 0.05 V from that of the stack with no layer, for an unknown cause. So the zero of these shifts is unsure by about that much, and those from the blank were mostly more negative than the measured ones. This layer's mean shift is negative from the blank and positive from the stack with no layer, so the calculation doesn't show which way it moves a threshold.", "threshold_shift_of_all_cells_V": {"mean": -0.064, "standard_error": 0.065, "cells": 128, "mean_from_the_stack_with_no_layer": 0.15}, "r2SCAN": {"vacuum_step_hafnia_less_silica_eV": -0.86, "slab_gap_eV": 4.458, "highest_filled_state_shares": {"O": 0.95, "Si": 0.0, "Hf": 0.05, "Zr": 0.0, "Dy": 0.0}, "lowest_empty_state_shares": {"O": 0.45, "Si": 0.01, "Hf": 0.45, "Zr": 0.08, "Dy": 0.0}, "threshold_shift_V": -0.41, "largest_force_left_eV_per_angstrom": 0.099, "dopants": {"Dy": {"effective_coordination_number": 5.55, "oxygen_bond_angstrom": 2.252, "share_of_its_oxygens_on_Si": 0.11, "share_of_its_oxygens_on_Hf": 1.0}, "Zr": {"effective_coordination_number": 4.33, "oxygen_bond_angstrom": 2.012, "share_of_its_oxygens_on_Si": 0.4, "share_of_its_oxygens_on_Hf": 0.6}}, "Si_O_Si_bridges": 44, "oxygens_on_one_Si": 8, "O_O_bonds": 0}, "structure_from_the_learned_potentials": {"cell_angstrom": [10.5, 10.5, 28.0], "elements": "O O Si Si O O O O O Si O O O Si Si Si O O Si O Si O O Si O Si O Si O O O O O O O Si Si O Si O Si Si Si O O O Si Si O Si O O O O Si O O Si O O O O O O Si O O O O O Si O Hf O O O O Hf Hf Hf O O O O O Hf O Hf O Hf O O O O Hf Hf O O Hf O O O Hf Hf Hf O O O O Hf O O Hf O O Hf Hf O O O O O O O O Hf O Hf O O O O Hf O O O Hf Hf O Hf O O Hf O Zr O O O Dy O Zr O Dy O O", "tags": "01011100010100111110101100111011011000000010000101000001101110110101001122121222111121212111222212121112122211222112112212211112111212212221121211111111111", "positions_angstrom": [[4.548, 9.423, 6.309], [9.902, 3.59, 9.287], [1.286, 8.733, 8.918], [0.692, 2.702, 9.685], [4.155, 1.597, 13.284], [3.503, 0.881, 10.76], [8.358, 1.677, 8.479], [8.595, 7.397, 7.772], [8.01, 4.345, 7.584], [4.838, 6.394, 10.261], [7.079, 8.586, 5.819], [0.381, 1.878, 11.023], [4.397, 6.359, 8.696], [4.321, 5.8, 7.199], [5.091, 8.402, 12.486], [3.362, 0.546, 12.372], [9.155, 8.569, 10.237], [1.93, 6.258, 13.828], [0.362, 6.587, 13.426], [0.946, 1.65, 8.461], [9.361, 7.292, 9.198], [2.76, 8.645, 8.23], [5.926, 1.31, 9.726], [1.754, 4.606, 13.657], [8.089, 6.135, 5.593], [7.242, 4.876, 6.24], [6.619, 8.979, 12.749], [4.384, 1.866, 9.81], [3.974, 9.572, 12.628], [6.336, 0.711, 5.337], [4.963, 7.856, 10.943], [3.552, 5.689, 10.969], [6.229, 2.314, 7.376], [7.9, 6.522, 12.446], [2.464, 3.886, 12.415], [0.662, 1.818, 6.85], [0.393, 9.435, 6.243], [3.767, 2.085, 8.311], [6.037, 2.273, 5.779], [2.039, 2.406, 6.274], [8.977, 3.139, 8.048], [6.831, 1.205, 8.377], [0.29, 1.039, 12.384], [0.237, 0.528, 5.944], [6.647, 10.227, 7.756], [4.456, 2.57, 5.638], [3.451, 2.866, 6.893], [10.395, 8.872, 11.248], [1.895, 8.942, 5.801], [3.076, 4.161, 10.953], [9.952, 2.892, 6.765], [6.951, 3.549, 5.267], [3.434, 4.455, 7.176], [9.718, 8.455, 5.65], [8.378, 7.651, 6.185], [4.387, 3.289, 10.581], [1.915, 3.737, 9.9], [3.227, 8.516, 6.656], [9.903, 10.134, 12.165], [0.117, 4.896, 13.226], [9.768, 1.818, 13.383], [3.613, 6.975, 6.329], [8.145, 4.118, 11.671], [6.245, 5.633, 10.49], [6.135, 9.835, 6.258], [8.782, 6.023, 9.97], [0.512, 7.299, 9.094], [9.846, 7.125, 14.51], [0.296, 9.447, 7.856], [5.799, 5.492, 6.633], [7.743, 5.574, 11.141], [1.208, 9.377, 10.403], [1.367, 0.184, 21.203], [5.202, 8.938, 20.724], [8.345, 4.066, 15.41], [10.499, 0.188, 22.676], [6.983, 6.945, 15.359], [9.204, 1.934, 22.303], [1.367, 7.184, 21.202], [9.204, 8.932, 22.306], [1.265, 8.708, 16.961], [9.265, 3.368, 18.33], [2.094, 3.789, 14.943], [8.645, 5.747, 17.828], [5.247, 7.187, 22.682], [7.332, 7.22, 17.4], [8.059, 0.184, 22.732], [4.882, 5.455, 18.652], [2.479, 1.934, 20.919], [10.368, 5.167, 18.652], [1.13, 5.327, 17.103], [7.053, 2.446, 13.563], [10.5, 7.187, 22.677], [8.059, 3.685, 22.73], [3.952, 8.933, 22.307], [6.616, 7.184, 21.208], [8.438, 9.573, 14.804], [10.452, 5.44, 20.719], [2.481, 3.58, 16.902], [7.727, 1.934, 20.92], [8.726, 8.526, 17.706], [1.16, 0.161, 19.158], [7.658, 3.902, 17.27], [1.367, 3.684, 21.202], [4.897, 9.216, 18.683], [8.058, 7.183, 22.733], [5.248, 0.186, 22.681], [7.728, 5.435, 20.919], [3.813, 3.766, 18.571], [5.089, 1.996, 18.421], [7.73, 8.934, 20.92], [5.248, 3.686, 22.682], [3.951, 5.434, 22.308], [6.686, 2.126, 17.054], [1.194, 3.674, 19.119], [3.952, 1.933, 22.309], [8.024, 7.8, 13.982], [6.236, 0.494, 15.014], [10.453, 8.939, 20.72], [5.201, 5.439, 20.725], [3.732, 7.353, 18.626], [10.499, 3.686, 22.675], [2.807, 3.685, 22.73], [3.926, 0.349, 18.362], [6.12, 5.385, 17.044], [0.168, 1.846, 18.543], [6.354, 3.802, 19.063], [6.616, 0.183, 21.209], [6.39, 0.196, 19.028], [1.277, 2.104, 16.983], [9.462, 0.424, 17.823], [2.807, 0.184, 22.731], [2.164, 7.047, 17.394], [10.452, 1.939, 20.717], [2.48, 8.935, 20.916], [6.318, 7.095, 19.118], [9.203, 5.434, 22.304], [6.616, 3.685, 21.208], [5.201, 1.94, 20.724], [5.278, 2.212, 14.769], [1.777, 0.601, 12.813], [2.806, 7.184, 22.729], [0.0, 9.176, 18.414], [2.479, 5.435, 20.918], [5.106, 5.975, 15.124], [5.985, 8.802, 17.075], [4.163, 2.433, 16.471], [3.635, 5.806, 16.548], [7.516, 10.462, 16.795], [4.84, 7.24, 13.583], [8.665, 3.573, 13.524], [0.854, 7.119, 19.011], [7.618, 0.376, 13.337], [0.274, 7.57, 12.133], [5.28, 4.254, 14.429]]}, "structure_after_r2SCAN": {"cell_angstrom": [10.5, 10.5, 28.0], "elements": "O O Si Si O O O O O Si O O O Si Si Si O O Si O Si O O Si O Si O Si O O O O O O O Si Si O Si O Si Si Si O O O Si Si O Si O O O O Si O O Si O O O O O O Si O O O O O Si O Hf O O O O Hf Hf Hf O O O O O Hf O Hf O Hf O O O O Hf Hf O O Hf O O O Hf Hf Hf O O O O Hf O O Hf O O Hf Hf O O O O O O O O Hf O Hf O O O O Hf O O O Hf Hf O Hf O O Hf O Zr O O O Dy O Zr O Dy O O", "tags": "01011100010100111110101100111011011000000010000101000001101110110101001122121222111121212111222212121112122211222112112212211112111212212221121211111111111", "positions_angstrom": [[4.548, 9.423, 6.309], [9.894, 3.602, 9.281], [1.286, 8.733, 8.918], [0.684, 2.712, 9.678], [4.079, 1.66, 13.267], [3.457, 0.931, 10.756], [8.358, 1.677, 8.479], [8.595, 7.397, 7.772], [8.01, 4.345, 7.584], [4.804, 6.436, 10.26], [7.079, 8.586, 5.819], [0.343, 1.899, 11.01], [4.397, 6.359, 8.696], [4.321, 5.8, 7.199], [4.999, 8.461, 12.445], [3.286, 0.602, 12.367], [9.133, 8.604, 10.186], [1.836, 6.329, 13.793], [0.264, 6.656, 13.397], [0.946, 1.65, 8.461], [9.36, 7.298, 9.198], [2.76, 8.645, 8.23], [5.912, 1.327, 9.722], [1.648, 4.681, 13.602], [8.089, 6.135, 5.593], [7.242, 4.876, 6.24], [6.518, 9.043, 12.725], [4.369, 1.893, 9.816], [3.876, 9.618, 12.605], [6.336, 0.711, 5.337], [4.898, 7.918, 10.9], [3.518, 5.722, 10.953], [6.229, 2.314, 7.376], [7.868, 6.631, 12.409], [2.379, 3.951, 12.381], [0.662, 1.818, 6.85], [0.393, 9.435, 6.243], [3.767, 2.085, 8.311], [6.037, 2.273, 5.779], [2.039, 2.406, 6.274], [8.977, 3.139, 8.048], [6.831, 1.205, 8.377], [0.218, 1.081, 12.381], [0.237, 0.528, 5.944], [6.647, 10.227, 7.756], [4.456, 2.57, 5.638], [3.451, 2.866, 6.893], [10.348, 8.925, 11.218], [1.895, 8.942, 5.801], [3.048, 4.192, 10.937], [9.952, 2.892, 6.765], [6.951, 3.549, 5.267], [3.434, 4.455, 7.176], [9.718, 8.455, 5.65], [8.378, 7.651, 6.185], [4.369, 3.324, 10.58], [1.91, 3.743, 9.87], [3.227, 8.516, 6.656], [9.84, 10.18, 12.13], [0.015, 4.969, 13.189], [9.693, 1.872, 13.361], [3.613, 6.975, 6.329], [8.063, 4.179, 11.705], [6.216, 5.695, 10.499], [6.135, 9.835, 6.258], [8.77, 6.039, 9.977], [0.512, 7.299, 9.094], [9.76, 7.209, 14.483], [0.296, 9.447, 7.856], [5.799, 5.492, 6.633], [7.71, 5.637, 11.146], [1.182, 9.401, 10.39], [1.116, 0.295, 21.13], [4.95, 9.049, 20.651], [8.229, 4.176, 15.412], [10.247, 0.299, 22.603], [6.843, 7.01, 15.308], [8.953, 2.045, 22.23], [1.115, 7.295, 21.129], [8.953, 9.044, 22.233], [1.036, 8.801, 16.867], [9.04, 3.473, 18.292], [1.957, 3.874, 14.897], [8.417, 5.853, 17.802], [4.996, 7.298, 22.609], [7.118, 7.327, 17.354], [7.807, 0.295, 22.658], [4.641, 5.569, 18.579], [2.228, 2.045, 20.846], [10.152, 5.274, 18.58], [0.912, 5.428, 17.023], [6.971, 2.512, 13.608], [10.248, 7.298, 22.604], [7.807, 3.796, 22.657], [3.7, 9.044, 22.234], [6.364, 7.295, 21.135], [8.295, 9.64, 14.801], [10.2, 5.551, 20.646], [2.264, 3.674, 16.862], [7.476, 2.046, 20.847], [8.483, 8.647, 17.704], [0.928, 0.27, 19.084], [7.444, 4.01, 17.239], [1.115, 3.795, 21.129], [4.664, 9.305, 18.608], [7.807, 7.294, 22.66], [4.996, 0.297, 22.608], [7.476, 5.546, 20.846], [3.593, 3.868, 18.518], [4.862, 2.094, 18.348], [7.478, 9.045, 20.847], [4.996, 3.797, 22.609], [3.7, 5.545, 22.235], [6.455, 2.24, 16.942], [0.976, 3.78, 19.037], [3.7, 2.044, 22.236], [7.919, 7.874, 13.972], [6.079, 0.533, 14.955], [10.201, 9.05, 20.646], [4.95, 5.55, 20.652], [3.489, 7.473, 18.552], [10.247, 3.797, 22.602], [2.555, 3.796, 22.657], [3.704, 0.445, 18.305], [5.911, 5.494, 16.994], [-0.059, 1.949, 18.46], [6.127, 3.899, 18.991], [6.365, 0.294, 21.136], [6.165, 0.303, 18.937], [1.04, 2.216, 16.891], [9.263, 0.531, 17.713], [2.555, 0.295, 22.658], [1.931, 7.15, 17.303], [10.2, 2.05, 20.644], [2.229, 9.046, 20.843], [6.072, 7.204, 19.049], [8.952, 5.545, 22.231], [6.364, 3.796, 21.135], [4.949, 2.051, 20.651], [5.164, 2.281, 14.788], [1.705, 0.646, 12.814], [2.554, 7.295, 22.656], [-0.213, 9.287, 18.33], [2.228, 5.546, 20.845], [4.94, 6.048, 15.086], [5.757, 8.884, 17.0], [3.948, 2.509, 16.43], [3.444, 5.889, 16.509], [7.298, 10.546, 16.774], [4.727, 7.283, 13.515], [8.578, 3.626, 13.553], [0.64, 7.228, 18.927], [7.499, 0.438, 13.327], [0.214, 7.621, 12.099], [5.151, 4.324, 14.415]]}, "notes_on_the_results": {"known_limit": "Where our DFT code holds a lanthanide's 4f shell in the core, it uses pslibrary's PAW files with an added f projector. That projector was set by agreement with VASP, so a repeat in VASP isn't wholly independent. "}, "run_times": ["melt and quench of 2 cells with the learned potential PET-MAD, 64 runs (155 atoms): 1,913 to 5,503 s each on 4 vCPUs (AMD EPYC, Intel Xeon).", "r²SCAN relaxation in our DFT code, 128 runs (155 atoms): 96 to 713 s each on 16 vCPUs (AMD EPYC, Intel Xeon).", "HSE06 single point in our DFT code, 4 runs (155 atoms): 552 to 812 s each on 16 vCPUs (AMD EPYC)."]}